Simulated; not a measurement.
{"formula": "Sr5Bi3", "space_group": "P6_3/mcm", "property": "magnetic ground state among collinear orders", "method": {"name": "r²SCAN+rVV10", "program": "dft", "known_error": "On metals with no moment on V to Ni or in an f shell in our tests, it told rightly whether a magnet has a net moment or is an antiferromagnet in 4 of 7, gave moments to 7 of 18 that have no magnetic order, and made weak magnets' moments several times too large. Its competing phases and elements may have used one too. Put on one zero, their energies agreed within 0.13 meV per atom in nine of ten, but about one magnetic run in fifty ended in another state."}, "notes": ["The moments are spins alone, and a site's is that within a sphere whose radius is about 0.4 of its atom's shortest bond.", "A label such as Sr2 counts that element's sites, in the structure's order.", "The values with spin–orbit coupling rest on a further run, with no atom moved and the spins started along c. All the others leave it out.", "The polarisation is averaged over about 0.1 eV.", "r²SCAN+rVV10 can give a metal moments that are too large, or that the real one lacks, and can choose the wrong order."], "caution": "Some of these results are doubtful; see the notes after them.", "structure": {"cell": {"a": 9.672, "c": 7.479}, "sites": [["Sr", "4d", "1/3", "2/3", 0], ["Sr", "6g", 0.2518, 0, 0.25], ["Bi", "6g", 0.6097, 0, 0.25]], "relaxed_in": "r²SCAN+rVV10", "starting_structure": "a calculated one from the Materials Project"}, "values": {"magnetic_order": "ferromagnetic", "kind_of_order_is_decided_in_this_method": false, "net_moment_μB_per_formula_unit": 0.96, "magnetisation_T": 0.037, "site_moments_μB": {"Sr2": 0.06}, "spin_polarisation_at_fermi_level_percent": 27, "with_spin_orbit": {"net_spin_moment_μB_per_formula_unit": 0.94}, "without_it_on_the_same_k_points": {"net_spin_moment_μB_per_formula_unit": 0.95}, "list_of_orders": [{"order": "parallel spins", "energy_meV_per_magnetic_atom": 0}, {"order": "no moments", "energy_meV_per_magnetic_atom": 44}]}, "ground_state": {"method": "r²SCAN+rVV10", "program": "dft", "energy_above_hull_meV_per_atom": 0}, "notes_on_the_results": {"notes": ["By their coarse meshes of k-points, the list's energies can be several meV off.", "The magnetic order is undecided, since a rougher run with opposed spins, which are slight within the atomic spheres, ended near or below parallel spins and wasn't followed up. The values are for the lowest of the other states.", "No state is clearly lower than this one, of those found from seven collinear starts. The list's distances and energies, per magnetic atom, are from rougher runs with fewer k-points, on the structure relaxed from parallel spins. With the two compared states relaxed and with the full k-points, the best other state lies 43 meV per magnetic atom higher. Most of the moment lies outside the spheres of the atoms that count as magnetic, so these energies aren't couplings between those atoms' spins. One rougher run, whose opposed spins are slight within the atomic spheres, ended 0.9 meV per magnetic atom below parallel spins, and isn't counted among the other states. So their lead may be smaller. The atoms that count as magnetic here are 3/5 of the Sr.", "The majority spin has a gap of 0.27 eV, with the Fermi level within 0.05 eV of its lower edge."]}}